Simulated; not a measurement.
{"formula": "ZnCl6", "space_group": "P-1", "property": "electric field gradients and quadrupole couplings", "method": {"name": "r²SCAN+rVV10", "program": "dft", "known_error": "In our tests on 74 crystals, 83 quadrupole couplings of various elements lay typically 10% from the measured ones, and within 25% four times in five, though small ones can be far off."}, "notes": ["The gradients are for atoms at rest. Vzz is the tensor's principal value of largest size. A coupling is the size of eQVzz/h, for the isotope's tabulated quadrupole moment Q (Stone, IAEA, INDC(NDS)-0833, 2021). A site's number counts its element's sites in the structure's order.", "The remaining notes are on the crystal's structure and ground state.", "The gap of a halide in r²SCAN+rVV10 is typically 25 to 35% too narrow, by our tests."], "caution": "The crystal's structure or ground state is in some doubt; see the notes after the results.", "values": {"sites": {"Zn": {"Vzz_1e21_V_per_m2": 6.49, "asymmetry": 0.2, "isotope": "67Zn", "quadrupole_coupling_size_MHz": 19.2, "highest_NQR_line_MHz": 5.7}, "Cl1": {"Vzz_1e21_V_per_m2": 59.6, "asymmetry": 0.02, "Vzz_axis": "towards a neighbouring Cl", "isotope": "35Cl", "quadrupole_coupling_size_MHz": 118, "highest_NQR_line_MHz": 58.9}, "Cl2": {"Vzz_1e21_V_per_m2": 46.9, "asymmetry": 0.2, "Vzz_axis": "towards a neighbouring Cl", "isotope": "35Cl", "quadrupole_coupling_size_MHz": 92.6, "highest_NQR_line_MHz": 46.6}, "Cl3": {"Vzz_1e21_V_per_m2": -10.4, "asymmetry": 0.37, "Vzz_axis": "at 82° to its shortest bond (to Zn)", "isotope": "35Cl", "quadrupole_coupling_size_MHz": 20.5, "highest_NQR_line_MHz": 10.5}}}, "structure": {"cell": {"a": 3.521, "b": 6.489, "c": 7.265, "alpha": 94.3, "beta": 94.43, "gamma": 88.8}, "sites": [["Zn", "1a", 0, 0, 0], ["Cl", "2i", 0.2123, 0.742, 0.4478], ["Cl", "2i", 0.0097, 0.3352, 0.8137], ["Cl", "2i", 0.4823, 0.8415, 0.8172]], "relaxed_in": "r²SCAN+rVV10", "starting_structure": "a calculated one from the Open Quantum Materials Database"}, "ground_state": {"method": "r²SCAN+rVV10", "program": "dft", "energy_above_hull_meV_per_atom": 53, "magnetic_order": "none"}, "notes_on_the_results": {"notes": ["By Löwdin's projections, Cl1's p orbital along the axis of Vzz holds 1.02 electrons, and the two across it 1.98 each on average; Cl2's p orbital along the axis of Vzz holds 1.16 electrons, and the two across it 1.96 each on average; Cl3's p orbital along the axis of Vzz holds 1.96 electrons, and the two across it 1.82 each on average. These counts move charge from anions to cations, so they compare only between sites with like neighbours, and to about 0.03 electron. In our tests such counts followed large changes of a gradient, but not always those of about 10%.", "The remaining notes are on the crystal's structure and ground state.", "The crystal's relaxation moved far from the starting structure."]}, "run_times": {"this_property": ["r²SCAN+rVV10 single point with electric field gradients (7 atoms, 252 k-points): 5 s on 16 vCPUs (Intel Xeon).", "r²SCAN+rVV10 single point (7 atoms, 252 k-points): 12 s on 16 vCPUs (Intel Xeon).", "Together these used 4.5 vCPU-minutes."]}}